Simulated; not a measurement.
{"formula": "TaRu", "space_group": "Pmma", "property": "plasma frequency and Fermi velocity", "method": {"name": "r²SCAN", "program": "The DFT code and BoltzTraP2 26.3.1", "known_error": "In our tests on 28 metals, its plasma frequencies missed the measured ones by 13% in the median and were mostly too high, most of all in the magnets Fe and FeSn, at 1.7 and 2.6 times the measured."}, "notes": ["BoltzTraP2 interpolated the bands from 495 irreducible k-points. The sums over the Fermi surface are at 300 K, without spin–orbit coupling. The plasma frequency is Drude's, unscreened. All electrons are taken to have one mean free path λ, which isn't calculated. Correlations that make electrons heavier are left out."], "caution": "The crystal's structure or ground state is in some doubt; see the notes after the results.", "values": {"plasma_frequency_eV": 4.12, "rms_fermi_velocity_1e5_m_per_s": 4.84, "resistivity_times_mean_free_path_1e-16_ohm_m2": 14.4, "lowest_plasma_frequency_eV": 2.31, "highest_plasma_frequency_eV": 4.85, "resistivity_times_mean_free_path_along_best_axis_1e-16_ohm_m2": 10.6, "resistivity_times_mean_free_path_along_worst_axis_1e-16_ohm_m2": 44.6}, "structure": {"cell": {"a": 13.654, "b": 3.049, "c": 4.534}, "sites": [["Ta", "2e", 0.25, 0, 0.1858], ["Ta", "4i", 0.0773, 0, 0.6985], ["Ru", "2f", 0.25, 0.5, 0.682], ["Ru", "4j", 0.0933, 0.5, 0.1876]], "relaxed_in": "r²SCAN", "starting_structure": "a calculated one from the Open Quantum Materials Database"}, "ground_state": {"method": "r²SCAN", "program": "dft", "energy_above_hull_meV_per_atom": 27, "magnetic_order": "none"}, "notes_on_the_results": {"notes": ["The plasma frequency is 4.85 eV along b, 4.70 along c and 2.31 along a, with a root mean square of 4.12. On their own k-mesh, these sums have 0.44 states per eV and atom at the Fermi level.", "The resistivity times λ is 10.6 × 10⁻¹⁶ Ω m² along b, 10.8 along c and 44.6 along a, with a harmonic mean of 14.4.", "The remaining notes are on the crystal's structure and ground state.", "The crystal lies 27 meV per atom above another structure of this formula, one from our own calculations in space group P2/m."]}, "run_times": {"this_property": ["r²SCAN single point with band energies, 5 runs (12 atoms, 216 k-points): from 6 s (bands at 84 k-points) to 44 s (bands at 320 k-points) on 16 vCPUs, summing to 1.7 min.", "BoltzTraP2, band interpolation and Boltzmann transport, 3 runs (12 atoms, 13 bands): from 6 s (216 irreducible k-points) to 8 s (495 irreducible k-points) on 4 vCPUs (AMD EPYC), summing to 21 s.", "Together these used 28 vCPU-minutes."]}}